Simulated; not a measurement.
{"formula": "KSrCoBr5", "space_group": "C2/c", "property": "orbital make-up of the electronic states", "method": {"name": "r²SCAN+U+rVV10 (U = 2.3 eV on Co), with Löwdin's projections of the states", "program": "our DFT code", "known_error": "In our tests on eleven compounds of Cr to Ni, VASP's U, which acts on other orbitals than our DFT code's, gave the d states 1 to 9 points more of the valence edge, in one made the lowest empty state another band's, and moved the d states' centre up by up to 0.4 eV and the anion's p down by up to 0.6 in the five where those were compared, while another choice of orbitals often changes a share by 10 to 60% of itself."}, "notes": ["Our DFT code projects the states on free atoms' orbitals, made orthogonal by Löwdin's method, and our own script averages over energy, so counts and shares are approximate.", "A shell's centre is the mean energy of the middle 80% of its filled states, over all its element's atoms, and its marks are the means around their 10% and 90% points. Its count includes its share of the bonds, so a formally empty shell has one too.", "Energies are from the valence-band top, and states are counted down to −12 eV, or −17 for K 3p and Br 4p. A shell may have gaps between its marks, so its centre is a mean and needn't be a level. Weight in a distant band can pull a mark far out, and the centre too.", "The U lowers the filled states of the shell that it acts on and raises the empty ones, so these figures depend on its size.", "The shares of the highest filled and the lowest empty state are means over any states that are degenerate with them. Those within 0.3 eV can differ, since a flatter band nearby can outweigh that state.", "The rest of the states lies in shells that aren't named, such as most elements' outer s, or in no orbital, as between the atoms. Most metals' empty p shells aren't projected on, so their neighbours' counts and shares take in part of that weight.", "The empty d shell of Sr is projected on for the shares, and not for the counts.", "The d shell of Sr is wide enough to take in part of the neighbours' states, so its weight in the filled states can be too high.", "These states are calculated without spin–orbit coupling, which would split Br 4p.", "The remaining notes are on the crystal's structure and ground state.", "In our tests on five chlorides and bromides, the gap in r²SCAN with a U was up to 1.5 eV too narrow.", "r²SCAN+U+rVV10 can choose the wrong magnetic order, or give one to a crystal that really has none."], "caution": "The crystal's structure or ground state is in some doubt; see the notes after the results.", "structure": {"cell": {"a": 9.408, "b": 12.619, "c": 10.285, "beta": 112.63}, "sites": [["K", "4e", 0, 0.3595, 0.25], ["Sr", "4a", 0, 0, 0], ["Co", "4e", 0, 0.6822, 0.25], ["Br", "4e", 0, 0.1086, 0.25], ["Br", "8f", 0.1364, 0.2103, 0.6414], ["Br", "8f", 0.1656, 0.4293, 0.9419]], "relaxed_in": "r²SCAN+U+rVV10 (U = 2.3 eV on Co)", "starting_structure": "a calculated one from the Alexandria database"}, "values": {"filled_shells": {"K 3p": {"electrons_per_atom": 6.0, "centre_eV": -11.94, "lower_mark_eV": -12.0, "upper_mark_eV": -11.9}, "Co 3d": {"electrons_per_atom": 7.3, "centre_eV": -3.05, "lower_mark_eV": -4.5, "upper_mark_eV": -0.5}, "Br 4p": {"electrons_per_atom": 5.7, "centre_eV": -1.17, "lower_mark_eV": -2.6, "upper_mark_eV": -0.3}}, "shares_within_0.3_eV_of_the_valence_band_top_percent": {"Br 4p": 84, "Co 3d": 13, "Sr 4d": 2, "the rest": 1}, "shares_within_0.3_eV_of_the_conduction_band_bottom_percent": {"Co 3d": 85, "Br 4p": 9, "Sr 4d": 1, "the rest": 4}, "shares_of_the_highest_filled_state_percent": {"Br 4p": 84, "Co 3d": 14, "Sr 4d": 2, "the rest": 1}, "shares_of_the_lowest_empty_state_percent": {"Co 3d": 84, "Br 4p": 7, "Sr 4d": 2, "the rest": 6}}, "ground_state": {"method": "r²SCAN+U+rVV10", "program": "our DFT code", "energy_above_hull_meV_per_atom": 66, "magnetic_order": "antiferromagnetic", "kind_of_order_is_decided_in_this_method": false}, "notes_on_the_results": {"notes": ["The highest energy at which K 3p holds most of the states is −11.86 eV, and the next band begins 7.30 eV above that.", "The remaining notes are on the crystal's structure and ground state.", "The magnetic order is undecided, since the lowest states are too close to rank with confidence.", "The gap depends on the order: in r²SCAN+U+rVV10 and on the same k-points, another state, with a net moment of 3.0 μB per formula unit, has a gap that is 0.07 eV narrower.", "The electrons with a U may settle in several states, and this is the lowest that a search found in this cell."]}, "run_times": {"this_property": ["Our DFT code, r²SCAN+U+rVV10 single point with density of states, 2 runs (32 atoms, 3×3×3 k-mesh, 210-point k-mesh for the density of states, spin-polarised): 2.4 to 4.4 min each on 16 vCPUs.", "Of these, the runs added for the analysis of the shells (methods run: r²SCAN+U+rVV10) used 71 vCPU-minutes.", "Of these, the runs added for the analysis of the band edges (methods run: r²SCAN+U+rVV10) used 38 vCPU-minutes.", "A calculation may also rest on runs that weren't added for it."]}}